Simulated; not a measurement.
{"formula": "Mn2WO5", "space_group": "C2/c", "property": "electric field gradients and quadrupole couplings", "method": {"name": "r²SCAN+U (U = 1.7 eV on Mn and 3 eV on W)", "program": "dft", "known_error": "In our tests on 74 crystals, none a known magnet or with a U, 83 quadrupole couplings lay typically 10% from the measured ones, but small ones can be far off, and in four salts with nearly degenerate d orbitals Fe's Mössbauer splittings were mostly 1.6 to 3 times too large."}, "notes": ["The gradients are for atoms at rest. Vzz is the tensor's principal value of largest size. A coupling is the size of eQVzz/h, for the isotope's tabulated quadrupole moment Q (Stone, IAEA, INDC(NDS)-0833, 2021). A site's number counts its element's sites in the structure's order.", "Spin–orbit coupling is left out, which can move the gradients at and beside W. In our tests it moved some heavy elements' by next to nothing, and Bi's in Bi₂Se₃ by over half.", "We haven't compared a gradient at W with measurement, so the known error doesn't cover it.", "The gradients are those of the magnetic state, whose order, uneven filling of the orbitals or slight distortion can give a site a gradient or an asymmetry that the structure's symmetry forbids. Where it makes a site's atoms differ, the largest is given. An NQR line leaves out the hyperfine field of that order, which would split it.", "The remaining notes are on the crystal's structure and ground state.", "In our tests on oxides of divalent Mn or Ni, the gap in r²SCAN with a U was mostly too narrow, by up to 1.8 eV.", "r²SCAN+U can choose the wrong magnetic order, or give one to a crystal that really has none."], "caution": "Some of these results are doubtful; see the notes after them.", "structure": {"cell": {"a": 10.829, "b": 5.187, "c": 7.274, "beta": 111.72}, "sites": [["Mn", "8f", 0.1435, 0.4982, 0.2555], ["W", "4a", 0, 0, 0], ["O", "4e", 0, 0.8436, 0.25], ["O", "8f", 0.0801, 0.3092, 0.4614], ["O", "8f", 0.1698, 0.1469, 0.1366]], "relaxed_in": "r²SCAN+U (U = 1.7 eV on Mn and 3 eV on W)", "starting_structure": "a calculated one from the Alexandria database"}, "values": {"sites": {"Mn": {"Vzz_1e21_V_per_m2": -2.78, "asymmetry": 0.52, "Vzz_axis": "at 31° to its shortest bond (to O)", "isotope": "55Mn", "quadrupole_coupling_size_MHz": 22.2, "highest_NQR_line_MHz": 6.35}, "W": {"Vzz_1e21_V_per_m2": 38.8, "asymmetry": 0.07}, "O1": {"Vzz_1e21_V_per_m2": 4.18, "asymmetry": 0.86, "isotope": "17O", "quadrupole_coupling_size_MHz": 2.59, "highest_NQR_line_MHz": 0.7}, "O2": {"Vzz_1e21_V_per_m2": -2.61, "asymmetry": 0.96, "isotope": "17O", "quadrupole_coupling_size_MHz": 1.62, "highest_NQR_line_MHz": 0.431}, "O3": {"Vzz_1e21_V_per_m2": 0.95, "asymmetry": 0.42, "isotope": "17O", "quadrupole_coupling_size_MHz": 0.588, "highest_NQR_line_MHz": 0.171}}}, "ground_state": {"method": "r²SCAN+U", "program": "dft", "energy_above_hull_meV_per_atom": 50, "magnetic_order": "antiferromagnetic"}, "notes_on_the_results": {"notes": ["By Löwdin's projections, Mn's d orbitals hold 5.22 electrons, and dxy + dx²−y² − (dxz + dyz)/2 − dz² is 0.00, with z along the axis of Vzz. These counts move charge from anions to cations, so they compare only between sites with like neighbours, and to about 0.03 electron. A positive imbalance makes Vzz more positive, but uneven p orbitals, which aren't counted, often outweigh it.", "Where the asymmetry is near 1, Vzz's sign and axis say little."]}, "run_times": {"this_property": ["r²SCAN+U single point with electric field gradients (16 atoms, 200 k-points, spin-polarised): 38 s on 16 vCPUs (AMD EPYC).", "r²SCAN+U single point (16 atoms, 200 k-points, spin-polarised): 43 s on 16 vCPUs (AMD EPYC).", "Together these used 22 vCPU-minutes."]}}